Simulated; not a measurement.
{"material": "A free film of monoclinic (P2₁/c) Hf0.5Zr0.5O2 with (001) faces, 6 layers of cations thick, at its crystal's own lattice, with 3 × (H2O taken up) on each face of the cell", "series": ["A free film of monoclinic (P2₁/c) Hf0.5Zr0.5O2 with (001) faces, 6 layers of cations thick, at its crystal's own lattice, with both faces ended alike. What changes is the ending.", "A free film of a compound in the phase monoclinic (P2₁/c) with (001) faces, 6 layers of cations thick, at its crystal's own lattice, with 3 × (H2O taken up) on each face of the cell. What changes is the compound.", "A free film of monoclinic (P2₁/c) Hf0.5Zr0.5O2 with (001) faces, 6 layers of cations thick, at its crystal's own lattice, with n × (H2O taken up) on each face of the cell. What changes is the number n.", "A free film of Hf0.5Zr0.5O2 with faces that come from the fluorite cube's {100}, 6 layers of cations thick, at its crystal's own lattice, with 3 × (H2O taken up) on each face of the cell. What changes is the phase and its face."], "method": "Plane-wave PAW DFT in VASP 6.6.1, with static nuclei and a 600 eV cutoff, on a neutral periodic film of Hf6Zr6O30H12 with 14 Å of vacuum and a dipole correction. It was cut from the crystal's r²SCAN+rVV10 structure (indexed on a cell of 5.109, 5.208 and 5.269 Å at 90.0°, 99.2° and 90.0°), with a face of 5.109 × 5.208 Å at 90.0°. Hf and Zr fill alternate planes, which cross the film. Energies are on a 2×2 k-mesh that is shifted off Γ. Levels are on a 2×2 one with Γ, which can miss a band's edge, and so are HSE06's energies, as differences from r²SCAN+rVV10's. One-shot HSE06 is HSE06's energy and levels on r²SCAN+rVV10's orbitals, without self-consistency. There is no vibrational energy, substrate or electrode. The learned potential PET-MAD, with an electrostatic term of ours, relaxed 1494 arrangements of a face on 1 cut of the crystal, with the inside held, and then 48 whole films. It also relaxed 2 starts made from the forms that like films take at another thickness or strain, in a smaller cell or in a like compound, or from its own with Hf and Zr exchanged. This film comes from such a start. With steps from PET-MAD, r²SCAN+rVV10 relaxed 7 structures, and this is the lowest that keeps the phase. The others ended +0.06, +0.07, +0.12, +0.12, +0.13 and +0.13 eV from it. No larger cell was searched, and no other phase unless this film or a like one fell into it. Every atom was free, with no symmetry. The other functionals' values are single points on that structure and on its crystal's. By our own marks, a film keeps its phase if at most a twentieth of its middle layers' bonds break, as few are new, and as vectors they lie within 0.42 Å of the crystal's on average. A bond that moves by over 1.2 Å counts as broken.", "known_errors": ["r²SCAN+rVV10's adsorption energies of water, with no vibrations, against 10 heats measured on oxides' powders: 39% off on average (our mark is 25%), and 10 are too large in size; the changes between them are 59% off (mark 50%), and 26 of 33 go the right way. This missed our marks.", "r²SCAN+rVV10's adsorption energies of water and ammonia, with no vibrations, against 6 from thermal desorption off single faces of TiO2 and MgO: 24% off on average (our mark is 25%), and 5 are too large in size; the changes between them are 40% off (mark 50%), and 6 of 6 go the right way. This met our marks.", "r²SCAN+rVV10's surface energies with water, against 7 measured on powders: 62% off on average (our mark is 25%), and 0 are too large in size; the changes between them are 92% off (mark 50%), and 13 of 17 go the right way. This missed our marks.", "The crystals' ionisation energies in HSE06, one-shot or self-consistent, against 9 from photoemission on oxides and GaN: 7% off on average (our mark is 10%), and 3 are too large in size; the changes between them are 71% off (mark 50%), and 24 of 27 go the right way. This missed our marks.", "A search with twice the effort, from another seed, found a lower form, by over 0.02 J/m², in 3 of 34 films with an ending or moved ions that keep their phase. The largest gain was 0.09 J/m², or 8% of their mean surface energy.", "The records give the forms so found, but a film with no such start may have missed as much.", "With hydrogen on the faces, the levels depend on which of several nearly tied arrangements is lowest. In 33 of our first 94 watered films with several forms, those within 0.1 eV of each other differed by over 0.5 eV in the vacuum's step, and by up to 1.9 eV, or 30% of an ionisation energy.", "In PBEsol, Quantum ESPRESSO's energies for each area differ from VASP's by 1.1% on average, in 82 of our bare films.", "On average over the 306 of our bare Hf0.5Zr0.5O2 films that had both, one-shot HSE06 differs from self-consistent HSE06 by 0.2% in the energy for each area, +0.05 eV (+0.6%) in the ionisation energy and +0.13 eV (+2.4%) in the gap."], "doubts": ["Some of these results are doubtful; see the notes after them."], "thickness_at_the_crystal's_density_nm": 1.56, "r²SCAN+rVV10_phase": "Of the 42 bonds that its middle has as cut, it has broken 0, and it has made 0 new. As vectors they lie 0.03 Å from the crystal's. The coordination there is 6.8. So it keeps its phase.", "energies": {"about": "The film's energy over that of its crystal and the gases, for the area of its two faces, so it's their mean. The cell takes up 6 H2O, as free molecules at 0 K.", "surface_energy_J_per_m2": {"r²SCAN+rVV10": -0.529, "r²SCAN": -0.476, "PBEsol": -0.556, "LDA": -1.088, "one-shot HSE06": -0.243, "HSE06": -0.252}, "the_compound's_usual_phase": "monoclinic (P2₁/c)", "the_film's_energy_over_that_phase's_crystal_and_the_gases_meV_per_cation": {"r²SCAN+rVV10": -146.1, "r²SCAN": -131.4, "PBEsol": -153.9, "LDA": -300.8, "one-shot HSE06": -67.3, "HSE06": -69.5}, "its_own_crystal's_part_of_that_meV_per_cation": {"r²SCAN+rVV10": 0.4, "r²SCAN": 0.3, "PBEsol": 0.1, "LDA": 0.3, "one-shot HSE06": 0.1, "HSE06": 0.1}, "coverage": "11.28 × (H2O taken up) per nm²", "energy_of_the_change_from_the_bare_film_eV": {"for": "each (H2O taken up)", "r²SCAN+rVV10": -1.358, "r²SCAN": -1.188, "PBEsol": -1.204, "LDA": -1.657, "one-shot HSE06": -0.989, "HSE06": -0.992, "methods_agree_on_the_sign": "yes"}}, "r²SCAN+rVV10_stress": {"about": "The film's stress beyond its crystal's, as the mean of its two faces. It's positive where a face would shrink, and x is along the cell's first axis.", "surface_stress_N_per_m": {"xx": -1.11, "yy": -2.22, "xy": -0.71}}, "levels_eV": {"the_top's_vacuum_over_the_bottom's": {"r²SCAN+rVV10": 1.14, "r²SCAN": 1.15, "PBEsol": 1.14, "LDA": 1.18, "HSE06": 1.18}, "about_the_edges": "Against the vacuum beside each face. The film's own edges are its last filled and first empty levels, wherever in the film they lie. The crystal's edges are those of the bulk, placed by the mean potential at the middle layers' cations, so they leave out surface states and confinement.", "the_film's_own_edges": {"r²SCAN+rVV10": {"top": {"ionisation_energy": 7.18, "electron_affinity": 2.75}, "bottom": {"ionisation_energy": 6.04, "electron_affinity": 1.6}, "gap": 4.44}, "one-shot HSE06": {"top": {"ionisation_energy": 7.93, "electron_affinity": 2.29}, "bottom": {"ionisation_energy": 6.79, "electron_affinity": 1.14}, "gap": 5.65}, "HSE06": {"top": {"ionisation_energy": 7.93, "electron_affinity": 2.38}, "bottom": {"ionisation_energy": 6.74, "electron_affinity": 1.19}, "gap": 5.55}}, "the_crystal's_edges": {"r²SCAN+rVV10": {"top": {"ionisation_energy": 7.12, "electron_affinity": 2.8}, "bottom": {"ionisation_energy": 5.97, "electron_affinity": 1.65}, "gap": 4.32}, "one-shot HSE06": {"top": {"ionisation_energy": 7.85, "electron_affinity": 2.35}, "bottom": {"ionisation_energy": 6.71, "electron_affinity": 1.2}, "gap": 5.51}, "HSE06": {"top": {"ionisation_energy": 7.85, "electron_affinity": 2.44}, "bottom": {"ionisation_energy": 6.67, "electron_affinity": 1.26}, "gap": 5.41}}, "change_in_the_crystal's_ionisation_energy_from_the_bare_film_as_the_faces'_mean": {"r²SCAN+rVV10": -1.13, "one-shot HSE06": -1.13, "HSE06": -1.12, "methods_agree_on_the_sign": "yes"}}, "r²SCAN+rVV10_structure": {"about": "Coordinations are Hoppe's effective ones, with their weighted bond lengths. An anion's charge is Bader's, with its hydrogens'. A face's anions are those down to 1.2 Å under its outer layer of cations.", "space_group_within_0.05_A": "P1", "its_cut_leaves_two_like_faces": true, "the_crystal": {"coordination": 6.7, "bond_A": 2.134, "bader_charge_e": 2.66, "anions": ["4 O on 3 cations at 2.09 Å, -1.31 e", "4 O on 4 cations at 2.20 Å, -1.36 e"]}, "layers_of_cations_from_the_top": {"coordination": [6.6, 6.7, 6.8, 6.8, 6.7, 7.1], "bond_A": [2.134, 2.134, 2.135, 2.135, 2.135, 2.145], "bader_charge_e": [2.67, 2.66, 2.66, 2.66, 2.67, 2.68]}, "spacings_between_them_A": [2.624, 2.599, 2.596, 2.577, 2.563], "their_changes_from_the_crystal's_percent": [0.9, -0.1, -0.2, -0.9, -1.5], "each_face's_anions_and_any_foreign_ones_inside": {"top": ["1 O on 2 cations at 2.03 Å, -1.28 e", "1 O on 3 cations at 2.11 Å, -1.31 e", "2 OH on 2 cations at 2.17 Å, -0.70 e", "1 OH2 on 0 cations, -0.00 e", "1 OH2 on 1 cation at 2.38 Å, -0.00 e"], "bottom": ["1 O on 3 cations at 2.08 Å, -1.29 e", "1 OH on 1 cation at 2.15 Å, -0.70 e", "3 OH on 2 cations at 2.15 Å, -0.68 e", "1 OH2 on 1 cation at 2.43 Å, -0.03 e"]}, "cell_A": [[5.109, 0.0, 0.0], [0.0, 5.208, 0.0], [0.0, 0.0, 33.0]], "fractional_positions": {"O": "0.1948 0.9395 0.7871; 0.7185 0.8282 0.7576; 0.4250 0.2807 0.7255; 0.2814 0.7692 0.7158; 0.9568 0.1536 0.6996; 0.8261 0.6513 0.6731; 0.4780 0.2324 0.6479; 0.3831 0.7519 0.6406; 0.0360 0.3419 0.6201; 0.9142 0.8441 0.5927; 0.5634 0.2590 0.5692; 0.4646 0.7412 0.5629; 0.1184 0.1577 0.5406; 0.9965 0.6527 0.5138; 0.6455 0.2402 0.4904; 0.5458 0.7581 0.4846; 0.2038 0.3461 0.4611; 0.0739 0.8518 0.4357; 0.7256 0.2581 0.4116; 0.6249 0.7405 0.4067; 0.2885 0.1426 0.3818; 0.1382 0.6302 0.3596; 0.8011 0.2441 0.3328; 0.6940 0.7608 0.3288; 0.3636 0.3662 0.3044; 0.1882 0.8971 0.2927; 0.8833 0.2244 0.2575; 0.7285 0.7188 0.2541; 0.2233 0.5622 0.2314; 0.4306 0.1195 0.2277", "H": "0.2292 0.1169 0.7800; 0.5752 0.8544 0.7766; 0.8810 0.8829 0.7717; 0.2294 0.8520 0.7604; 0.5491 0.4031 0.7361; 0.0754 0.0138 0.7088; 0.0965 0.0051 0.2727; 0.3947 0.6325 0.2388; 0.8327 0.2588 0.2299; 0.8025 0.7529 0.2278; 0.2807 0.3773 0.2261; 0.3436 0.9856 0.2129", "Zr": "0.5921 0.9538 0.6913; 0.6944 0.5381 0.6122; 0.7743 0.9574 0.5334; 0.8571 0.5402 0.4545; 0.9389 0.9566 0.3758; 0.0088 0.5343 0.2970", "Hf": "0.1807 0.4695 0.6790; 0.2587 0.0416 0.5990; 0.3423 0.4590 0.5203; 0.4237 0.0389 0.4418; 0.4967 0.4627 0.3643; 0.5684 0.0428 0.2879"}}, "notes_on_the_results": {"doubts": ["Some of its molecules are on no cation, and can turn at little cost, so its levels and the vacuum's step are those of just one of many nearly tied arrangements."]}, "run_times": ["a search of the faces with the learned potential PET-MAD, 5 runs (36 to 54 atoms): 219 to 1,528 s each on 16 vCPUs (AMD EPYC, Intel Xeon).", "relaxations with the learned potential PET-MAD, 4 runs (36 to 54 atoms): 36 to 45 s each on 8 vCPUs (AMD EPYC, Intel Xeon).", "a film's PBEsol single point in Quantum ESPRESSO (36 atoms): 506 s on 16 vCPUs (AMD EPYC).", "a crystal's PBEsol single point in Quantum ESPRESSO (12 atoms): 38 s on 8 vCPUs (AMD EPYC)."]}